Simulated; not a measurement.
{"formula": "Ca3Cu7Si4", "space_group": "C2/m", "property": "Bader charges", "method": {"name": "r²SCAN, with Bader's analysis of the density", "program": "our DFT code", "known_error": "In our tests on over 100 crystals, our DFT code's and VASP's mean charges of an element differed by 0.01 e in the median, and by about 0.3 e at most, in perchlorates, where our DFT code's match a calculation with all the electrons."}, "notes": ["Sites are numbered by element in the order of the structure's list, and are given only where an element's atoms differ by 0.05 e or more.", "A Bader charge is not an oxidation state: in a salt it's usually smaller, and in an alloy it also counts how the atoms share the space.", "Our own script averages the atoms' charges, and gives any maximum of the density on a bond between two like atoms of a non-metal or metalloid to those atoms.", "Electrons between the atoms, as in an electride, count as an atom's unless the density has a maximum there."], "values": {"mean_charges_e": {"Ca": 1.38, "Cu": -0.34, "Si": -0.44}, "charges_of_unlike_sites_e": {"Cu1": -0.36, "Cu2": -0.41, "Cu3": -0.32, "Cu4": -0.28, "Si1": -0.37, "Si2": -0.5}, "mean_basin_volumes_Å3": {"Ca": 13.5, "Cu": 15.6, "Si": 20.1}}, "structure": {"cell": {"a": 15.093, "b": 4.026, "c": 9.621, "beta": 128.04}, "sites": [["Ca", "2a", 0, 0, 0], ["Ca", "4i", 0.3064, 0, 0.3056], ["Cu", "2c", 0, 0, 0.5], ["Cu", "4i", 0.1228, 0, 0.8496], ["Cu", "4i", 0.3056, 0, 0.6093], ["Cu", "4i", 0.4981, 0, 0.2753], ["Si", "4i", 0.1043, 0, 0.3919], ["Si", "4i", 0.3214, 0, 0.9868]], "relaxed_in": "r²SCAN", "starting_structure": "a calculated one from the Alexandria database"}, "ground_state": {"method": "r²SCAN", "program": "our DFT code", "energy_above_hull_meV_per_atom": 49, "magnetic_order": "none"}, "run_times": {"this_property": ["Our DFT code, r²SCAN single point with Bader charges (14 atoms, 375 k-points): 24 s on 16 vCPUs (AMD EPYC)."]}}